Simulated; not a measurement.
{"formula": "Cs4K3LiBr8", "space_group": "R-3m", "property": "effective masses", "method": {"name": "r²SCAN+rVV10 without spin–orbit coupling or phonons, as the bare bands' conductivity masses, averaged over each edge's carriers at 300 K", "program": "The DFT code and BoltzTraP2 26.3.1", "known_error": "We have no test on bands as narrow as its holes', whose masses depend strongly on the functional, and whose real carriers often hop as small polarons, while in our tests the electrons' masses of 12 semiconductors were 8% off HSE06's."}, "notes": ["A carrier's mass is the harmonic mean over directions.", "The distance to the next band is the least at one k-point, among the states within 0.1 eV of the edge.", "The calculated cell is nearly 4 copies of a smaller one. That folds the bands, so the next band can be the same one, brought from another wavevector.", "The remaining notes are on the crystal's structure and ground state.", "The gap of a halide in r²SCAN+rVV10 is typically 25 to 35% too narrow, by our tests."], "structure": {"cell": {"a": 9.437, "c": 23.997}, "sites": [["Cs", "3a", 0, 0, 0], ["Cs", "9e", 0.5, 0, 0], ["K", "9d", 0.5, 0, 0.5], ["Li", "3b", 0, 0, 0.5], ["Br", "6c", 0, 0, 0.2401], ["Br", "18h", 0.1568, 0.8432, 0.5696]], "relaxed_in": "r²SCAN+rVV10", "starting_structure": "a calculated one from the Alexandria database"}, "values": {"electron_mass_mₑ": 0.4, "electron_masses_by_direction_mₑ": {"in the ab plane": 0.4, "along c": 0.41}, "electron_density_of_states_mass_mₑ": 0.4, "effective_density_of_conduction_states_at_300_K_per_cm3": 6.2e+18, "distance_to_the_next_conduction_band_eV": 0.52, "hole_mass_mₑ": 4.1, "hole_masses_by_direction_mₑ": {"in the ab plane": 4.5, "along c": 3.5}, "hole_density_of_states_mass_mₑ": 4.2, "effective_density_of_valence_states_at_300_K_per_cm3": 2.1e+20, "distance_to_the_next_valence_band_eV": 0.0}, "ground_state": {"method": "r²SCAN+rVV10", "program": "dft", "energy_above_hull_meV_per_atom": 68, "magnetic_order": "none"}, "notes_on_the_results": {"notes": ["The remaining notes are on the crystal's structure and ground state.", "The crystal's relaxation began in space group C2/m with 16 atoms in the primitive cell, and ended within 0.03 Å of the higher symmetry of space group R-3m."]}, "run_times": {"this_property": ["r²SCAN+rVV10 single point with band energies, 6 runs (16 atoms, 16 k-points): from 8 s (bands at 14 k-points) to 64 s (bands at 320 k-points) on 16 vCPUs (Intel Xeon), summing to 3.4 min.", "BoltzTraP2, band interpolation and Boltzmann transport (16 atoms, 17 bands, 422 irreducible k-points): 16 s on 4 vCPUs (Intel Xeon).", "Together these used 55 vCPU-minutes."]}}